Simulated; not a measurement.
{"material": "amorphous Ca₂Ta₂O₇ on 4H-SiC", "family": "amorphous insulators on GaN and silicon carbide", "design": {"channel": "4H-SiC", "host": "Ta", "guest": "Ca", "share": 0.5, "nitrogen": 0}, "what": "one periodic stack of amorphous Ca₂Ta₂O₇ and 4H-SiC(0001), with two interfaces", "formula": "Ca18Ta18C120H24O75Si120", "method": "Quenched from the melt with the learned potential PET-MAD, and partly relaxed in r²SCAN with the channel's inner planes held. The barriers use this stack's line-up, HSE06 edges for the channel, and dielectric-dependent PBE0 edges for the vibrating glass. The channel is two mirrored halves, whose backs are capped with hydrogen and face each other across a gap.", "check_against_measurements": {"summary": "Barriers for holes were compared with 18 photoemission values from three groups, mostly of simple oxides on GaN. A change of insulator within one group's values was 0.63 eV off, against 1.03 eV for predicting no change, but among the metal oxides alone it was hardly better than predicting no change. Barriers for electrons failed the same check (1.6 eV off, no better than no change), and oxynitrides, the interface's own dipole and the other properties are unchecked.", "properties": {"barrier for holes": {"bar": "missed, with an error in a change of 0.63 eV, where 0.5 was allowed and predicting no change gives 1.03", "least_change_taken_as_resolved": "0.65 eV"}}, "failed": {"barrier for electrons": "an error in a change of 1.63 eV, against a bar of 0.50 and 1.60 for predicting no change"}}, "known_limit": "Against 12 measured cases on GaN and SiC, ten of this method's conduction edges were within about 0.8 eV, as often high as low. MgO's was about 3 eV too low, and that of an oxide of Al and Ti 1.5 eV too high. So a change in the barrier for electrons between insulators was no better than predicting none.", "caveats": ["By our own rule, a cell is partly crystallised if its cations' strongest Bragg peak is over half a perfect crystal's. Glassy ones have 0.15 to 0.4 of it, and some lie between.", "The hybrid's gaps of these glasses can miss those of real films by about 2 eV either way. Silica's is 9.9 eV against a measured 8.9 (Afanas'ev and Stesmans, 2000), and MgO's barriers on GaN are 2.3 eV for holes and 0.1 for electrons, against a measured 1.2 and 2.8 (Supardan and colleagues, 2019)."], "quench_ps": 14.1, "partly_crystallised": false, "strongest_bragg_peak_of_the_cations": 0.301, "barriers_ev": {"electrons": 0.303, "holes": 2.904}, "r2scan_gap_at_one_k_point_ev": 1.441, "largest_force_left_ev_angstrom": 0.255, "structure_from_learned_potential": {"lattice_angstrom": [[9.228, 5.328, 0.0], [-9.228, 5.328, 0.0], [0.0, 0.0, 48.301]], "sites_fractional": [["Si", 0.004, 0.5027, 0.5668], ["Si", 0.171, 0.8399, 0.5655], ["Si", 0.9988, 0.002, 0.5678], ["Si", 0.1724, 0.3346, 0.5685], ["Si", 0.3357, 0.6706, 0.5678], ["Si", 0.3357, 0.1683, 0.5659], ["Si", 0.5041, 0.5019, 0.5689], ["Si", 0.6646, 0.8337, 0.568], ["Si", 0.5009, 0.0034, 0.5663], ["Si", 0.6676, 0.3333, 0.5678], ["Si", 0.841, 0.6699, 0.569], ["Si", 0.8328, 0.1706, 0.5684], ["C", 0.1698, 0.671, 0.554], ["C", 0.3366, 0.0035, 0.5529], ["C", 0.167, 0.1667, 0.5545], ["C", 0.3369, 0.5031, 0.5553], ["C", 0.5008, 0.8362, 0.5541], ["C", 0.5024, 0.3357, 0.5544], ["C", 0.6712, 0.6691, 0.5557], ["C", 0.8325, 0.0023, 0.5555], ["C", 0.6679, 0.1684, 0.5542], ["C", 0.8346, 0.5007, 0.5547], ["C", 0.0021, 0.8374, 0.5545], ["C", 0.003, 0.3333, 0.555], ["Si", 0.1674, 0.6673, 0.5151], ["Si", 0.334, 0.0006, 0.5145], ["Si", 0.1663, 0.1666, 0.5154], ["Si", 0.334, 0.5006, 0.5159], ["Si", 0.5, 0.8336, 0.5152], ["Si", 0.5007, 0.3341, 0.5154], ["Si", 0.6674, 0.6669, 0.5161], ["Si", 0.833, 0.0005, 0.5158], ["Si", 0.6671, 0.1671, 0.5152], ["Si", 0.833, 0.5, 0.5156], ["Si", 0.9998, 0.8339, 0.5153], ["Si", 0.0004, 0.3329, 0.5157], ["C", 0.1667, 0.5, 0.5023], ["C", 0.3333, 0.8333, 0.5023], ["C", 0.1667, 1.0, 0.5023], ["C", 0.3333, 0.3333, 0.5023], ["C", 0.5, 0.6667, 0.5023], ["C", 0.5, 0.1667, 0.5023], ["C", 0.6667, 0.5, 0.5023], ["C", 0.8333, 0.8333, 0.5023], ["C", 0.6667, 1.0, 0.5023], ["C", 0.8333, 0.3333, 0.5023], ["C", 0.0, 0.6667, 0.5023], ["C", 0.0, 0.1667, 0.5023], ["Si", 0.1667, 0.5, 0.4631], ["Si", 0.3333, 0.8333, 0.4631], ["Si", 0.1667, 1.0, 0.4631], ["Si", 0.3333, 0.3333, 0.4631], ["Si", 0.5, 0.6667, 0.4631], ["Si", 0.5, 0.1667, 0.4631], ["Si", 0.6667, 0.5, 0.4631], ["Si", 0.8333, 0.8333, 0.4631], ["Si", 0.6667, 1.0, 0.4631], ["Si", 0.8333, 0.3333, 0.4631], ["Si", 0.0, 0.6667, 0.4631], ["Si", 0.0, 0.1667, 0.4631], ["C", 0.1667, 0.6667, 0.45], ["C", 0.3333, 0.0, 0.45], ["C", 0.1667, 0.1667, 0.45], ["C", 0.3333, 0.5, 0.45], ["C", 0.5, 0.8333, 0.45], ["C", 0.5, 0.3333, 0.45], ["C", 0.6667, 0.6667, 0.45], ["C", 0.8333, 0.0, 0.45], ["C", 0.6667, 0.1667, 0.45], ["C", 0.8333, 0.5, 0.45], ["C", 0.0, 0.8333, 0.45], ["C", 0.0, 0.3333, 0.45], ["Si", 0.1667, 0.6667, 0.411], ["Si", 0.3333, 0.0, 0.411], ["Si", 0.1667, 0.1667, 0.411], ["Si", 0.3333, 0.5, 0.411], ["Si", 0.5, 0.8333, 0.411], ["Si", 0.5, 0.3333, 0.411], ["Si", 0.6667, 0.6667, 0.411], ["Si", 0.8333, 0.0, 0.411], ["Si", 0.6667, 0.1667, 0.411], ["Si", 0.8333, 0.5, 0.411], ["Si", 0.0, 0.8333, 0.411], ["Si", 0.0, 0.3333, 0.411], ["C", 1.0, 0.5, 0.3981], ["C", 0.1667, 0.8333, 0.3981], ["C", 0.0, 0.0, 0.3981], ["C", 0.1667, 0.3333, 0.3981], ["C", 0.3333, 0.6667, 0.3981], ["C", 0.3333, 0.1667, 0.3981], ["C", 0.5, 0.5, 0.3981], ["C", 0.6667, 0.8333, 0.3981], ["C", 0.5, 1.0, 0.3981], ["C", 0.6667, 0.3333, 0.3981], ["C", 0.8333, 0.6667, 0.3981], ["C", 0.8333, 0.1667, 0.3981], ["Si", 1.0, 0.5, 0.3588], ["Si", 0.1667, 0.8333, 0.3588], ["Si", 0.0, 0.0, 0.3588], ["Si", 0.1667, 0.3333, 0.3588], ["Si", 0.3333, 0.6667, 0.3588], ["Si", 0.3333, 0.1667, 0.3588], ["Si", 0.5, 0.5, 0.3588], ["Si", 0.6667, 0.8333, 0.3588], ["Si", 0.5, 1.0, 0.3588], ["Si", 0.6667, 0.3333, 0.3588], ["Si", 0.8333, 0.6667, 0.3588], ["Si", 0.8333, 0.1667, 0.3588], ["C", 0.1667, 0.6667, 0.3458], ["C", 0.3333, 0.0, 0.3458], ["C", 0.1667, 0.1667, 0.3458], ["C", 0.3333, 0.5, 0.3458], ["C", 0.5, 0.8333, 0.3458], ["C", 0.5, 0.3333, 0.3458], ["C", 0.6667, 0.6667, 0.3458], ["C", 0.8333, 0.0, 0.3458], ["C", 0.6667, 0.1667, 0.3458], ["C", 0.8333, 0.5, 0.3458], ["C", 0.0, 0.8333, 0.3458], ["C", 0.0, 0.3333, 0.3458], ["H", 0.1667, 0.6667, 0.3236], ["H", 0.3333, 0.0, 0.3236], ["H", 0.1667, 0.1667, 0.3236], ["H", 0.3333, 0.5, 0.3236], ["H", 0.5, 0.8333, 0.3236], ["H", 0.5, 0.3333, 0.3236], ["H", 0.6667, 0.6667, 0.3236], ["H", 0.8333, 0.0, 0.3236], ["H", 0.6667, 0.1667, 0.3236], ["H", 0.8333, 0.5, 0.3236], ["H", 0.0, 0.8333, 0.3236], ["H", 0.0, 0.3333, 0.3236], ["Si", 0.0014, 0.5003, 0.0004], ["Si", 0.1629, 0.8331, 0.0007], ["Si", 0.0031, 0.005, 0.9988], ["Si", 0.1672, 0.3362, 0.9993], ["Si", 0.335, 0.6659, 0.0005], ["Si", 0.334, 0.165, 0.9988], ["Si", 0.5013, 0.4996, 0.0], ["Si", 0.6698, 0.8354, 0.9981], ["Si", 0.4875, 0.9926, 0.9993], ["Si", 0.6652, 0.3322, 0.0002], ["Si", 0.8295, 0.6649, 0.9988], ["Si", 0.8301, 0.1673, 0.9994], ["C", 0.1667, 0.6661, 0.013], ["C", 0.3289, 0.9981, 0.0139], ["C", 0.1688, 0.1705, 0.0125], ["C", 0.334, 0.4995, 0.013], ["C", 0.5009, 0.8331, 0.0124], ["C", 0.5007, 0.333, 0.013], ["C", 0.6661, 0.6678, 0.0128], ["C", 0.8341, 0.0028, 0.0123], ["C", 0.6604, 0.1626, 0.0121], ["C", 0.8336, 0.4997, 0.0126], ["C", 0.9957, 0.8328, 0.0125], ["C", 0.9987, 0.3327, 0.0128], ["Si", 0.1667, 0.6665, 0.0521], ["Si", 0.3326, 0.9999, 0.0522], ["Si", 0.1671, 0.1674, 0.0515], ["Si", 0.3336, 0.4997, 0.052], ["Si", 0.5005, 0.8334, 0.0517], ["Si", 0.5, 0.3331, 0.0519], ["Si", 0.6668, 0.6673, 0.0517], ["Si", 0.8335, 0.0005, 0.0515], ["Si", 0.6651, 0.1655, 0.0517], ["Si", 0.8334, 0.5002, 0.0519], ["Si", 0.9989, 0.8334, 0.0516], ["Si", 0.9998, 0.3328, 0.0519], ["C", 0.1667, 0.5, 0.065], ["C", 0.3333, 0.8333, 0.065], ["C", 0.1667, 1.0, 0.065], ["C", 0.3333, 0.3333, 0.065], ["C", 0.5, 0.6667, 0.065], ["C", 0.5, 0.1667, 0.065], ["C", 0.6667, 0.5, 0.065], ["C", 0.8333, 0.8333, 0.065], ["C", 0.6667, 1.0, 0.065], ["C", 0.8333, 0.3333, 0.065], ["C", 0.0, 0.6667, 0.065], ["C", 0.0, 0.1667, 0.065], ["Si", 0.1667, 0.5, 0.1043], ["Si", 0.3333, 0.8333, 0.1043], ["Si", 0.1667, 1.0, 0.1043], ["Si", 0.3333, 0.3333, 0.1043], ["Si", 0.5, 0.6667, 0.1043], ["Si", 0.5, 0.1667, 0.1043], ["Si", 0.6667, 0.5, 0.1043], ["Si", 0.8333, 0.8333, 0.1043], ["Si", 0.6667, 1.0, 0.1043], ["Si", 0.8333, 0.3333, 0.1043], ["Si", 0.0, 0.6667, 0.1043], ["Si", 0.0, 0.1667, 0.1043], ["C", 0.1667, 0.6667, 0.1173], ["C", 0.3333, 0.0, 0.1173], ["C", 0.1667, 0.1667, 0.1173], ["C", 0.3333, 0.5, 0.1173], ["C", 0.5, 0.8333, 0.1173], ["C", 0.5, 0.3333, 0.1173], ["C", 0.6667, 0.6667, 0.1173], ["C", 0.8333, 0.0, 0.1173], ["C", 0.6667, 0.1667, 0.1173], ["C", 0.8333, 0.5, 0.1173], ["C", 0.0, 0.8333, 0.1173], ["C", 0.0, 0.3333, 0.1173], ["Si", 0.1667, 0.6667, 0.1564], ["Si", 0.3333, 0.0, 0.1564], ["Si", 0.1667, 0.1667, 0.1564], ["Si", 0.3333, 0.5, 0.1564], ["Si", 0.5, 0.8333, 0.1564], ["Si", 0.5, 0.3333, 0.1564], ["Si", 0.6667, 0.6667, 0.1564], ["Si", 0.8333, 0.0, 0.1564], ["Si", 0.6667, 0.1667, 0.1564], ["Si", 0.8333, 0.5, 0.1564], ["Si", 0.0, 0.8333, 0.1564], ["Si", 0.0, 0.3333, 0.1564], ["C", 1.0, 0.5, 0.1693], ["C", 0.1667, 0.8333, 0.1693], ["C", 0.0, 0.0, 0.1693], ["C", 0.1667, 0.3333, 0.1693], ["C", 0.3333, 0.6667, 0.1693], ["C", 0.3333, 0.1667, 0.1693], ["C", 0.5, 0.5, 0.1693], ["C", 0.6667, 0.8333, 0.1693], ["C", 0.5, 1.0, 0.1693], ["C", 0.6667, 0.3333, 0.1693], ["C", 0.8333, 0.6667, 0.1693], ["C", 0.8333, 0.1667, 0.1693], ["Si", 1.0, 0.5, 0.2085], ["Si", 0.1667, 0.8333, 0.2085], ["Si", 0.0, 0.0, 0.2085], ["Si", 0.1667, 0.3333, 0.2085], ["Si", 0.3333, 0.6667, 0.2085], ["Si", 0.3333, 0.1667, 0.2085], ["Si", 0.5, 0.5, 0.2085], ["Si", 0.6667, 0.8333, 0.2085], ["Si", 0.5, 1.0, 0.2085], ["Si", 0.6667, 0.3333, 0.2085], ["Si", 0.8333, 0.6667, 0.2085], ["Si", 0.8333, 0.1667, 0.2085], ["C", 0.1667, 0.6667, 0.2216], ["C", 0.3333, 0.0, 0.2216], ["C", 0.1667, 0.1667, 0.2216], ["C", 0.3333, 0.5, 0.2216], ["C", 0.5, 0.8333, 0.2216], ["C", 0.5, 0.3333, 0.2216], ["C", 0.6667, 0.6667, 0.2216], ["C", 0.8333, 0.0, 0.2216], ["C", 0.6667, 0.1667, 0.2216], ["C", 0.8333, 0.5, 0.2216], ["C", 0.0, 0.8333, 0.2216], ["C", 0.0, 0.3333, 0.2216], ["H", 0.1667, 0.6667, 0.2437], ["H", 0.3333, 0.0, 0.2437], ["H", 0.1667, 0.1667, 0.2437], ["H", 0.3333, 0.5, 0.2437], ["H", 0.5, 0.8333, 0.2437], ["H", 0.5, 0.3333, 0.2437], ["H", 0.6667, 0.6667, 0.2437], ["H", 0.8333, 0.0, 0.2437], ["H", 0.6667, 0.1667, 0.2437], ["H", 0.8333, 0.5, 0.2437], ["H", 0.0, 0.8333, 0.2437], ["H", 0.0, 0.3333, 0.2437], ["O", 0.3675, 0.2821, 0.86], ["O", 0.817, 0.3905, 0.7684], ["O", 0.9653, 0.0788, 0.9088], ["O", 0.4943, 0.0104, 0.601], ["Ta", 0.6391, 0.498, 0.9377], ["O", 0.5021, 0.3507, 0.9152], ["Ca", 0.4751, 0.5043, 0.8831], ["Ta", 0.7989, 0.5278, 0.7396], ["O", 0.348, 0.6866, 0.6016], ["O", 0.0034, 0.1767, 0.6561], ["O", 0.6522, 0.3563, 0.7213], ["Ca", 0.0441, 0.3703, 0.6282], ["O", 0.8447, 0.8578, 0.6589], ["O", 0.9846, 0.0014, 0.6023], ["O", 0.2075, 0.6931, 0.9222], ["Ta", 0.1078, 0.653, 0.6934], ["Ca", 0.1692, 0.3399, 0.7638], ["O", 0.1296, 0.0246, 0.8304], ["O", 0.7534, 0.2029, 0.9127], ["Ta", 0.6446, 0.0758, 0.8414], ["O", 0.945, 0.2483, 0.7321], ["Ca", 0.9087, 0.3015, 0.688], ["O", 0.1399, 0.5248, 0.7777], ["O", 0.2125, 0.9842, 0.915], ["O", 0.76, 0.2627, 0.8274], ["O", 0.9834, 0.6881, 0.7564], ["Ca", 0.1974, 0.1823, 0.9379], ["O", 0.67, 0.6485, 0.9147], ["O", 0.1177, 0.5236, 0.6685], ["O", 0.918, 0.1917, 0.7888], ["Ca", 0.0135, 0.8032, 0.8456], ["O", 0.5113, 0.4954, 0.9663], ["O", 0.6468, 0.0014, 0.643], ["O", 0.6828, 0.8457, 0.9647], ["Ta", 0.5502, 0.2662, 0.6878], ["O", 0.3379, 0.8534, 0.6432], ["O", 0.6358, 0.5358, 0.8351], ["O", 0.8364, 0.361, 0.6449], ["O", 0.1812, 0.0347, 0.6459], ["Ca", 0.6931, 0.5222, 0.6293], ["O", 0.0198, 0.5113, 0.5997], ["O", 0.6827, 0.345, 0.9655], ["O", 0.4552, 0.9684, 0.9125], ["O", 0.8065, 0.482, 0.9215], ["O", 0.5743, 0.7712, 0.736], ["Ca", 0.6347, 0.9871, 0.9381], ["Ca", 0.024, 0.4026, 0.821], ["O", 0.7557, 0.0574, 0.8699], ["Ca", 0.6576, 0.7625, 0.6897], ["O", 0.2989, 0.8513, 0.7757], ["Ca", 0.3514, 0.3314, 0.6315], ["Ta", 0.29, 0.8892, 0.9352], ["O", 0.0151, 0.3781, 0.9183], ["O", 0.6258, 0.0728, 0.7544], ["O", 0.1869, 0.8638, 0.5995], ["Ta", 0.5657, 0.6089, 0.7525], ["Ta", 0.1202, 0.6864, 0.7807], ["O", 0.0461, 0.7496, 0.6718], ["Ca", 0.9369, 0.0701, 0.8275], ["Ca", 0.0554, 0.6785, 0.6287], ["O", 0.8296, 0.8343, 0.8352], ["Ta", 0.3256, 0.0069, 0.6264], ["O", 0.7172, 0.6343, 0.7225], ["Ca", 0.4281, 0.1418, 0.8904], ["Ca", 0.8646, 0.8466, 0.9377], ["O", 0.5107, 0.4925, 0.6025], ["Ta", 0.632, 0.7019, 0.8276], ["Ta", 0.9192, 0.2039, 0.8929], ["O", 0.6856, 0.5357, 0.7707], ["O", 0.0179, 0.2774, 0.8597], ["O", 0.3409, 0.1596, 0.966], ["O", 0.2656, 0.772, 0.7149], ["O", 0.4593, 0.9702, 0.9657], ["O", 0.6469, 0.9456, 0.8156], ["O", 0.3364, 0.1578, 0.5998], ["O", 0.5079, 0.6902, 0.8539], ["O", 0.1617, 0.8292, 0.9673], ["Ta", 0.2852, 0.2146, 0.8257], ["O", 0.8192, 0.1844, 0.9654], ["O", 0.6435, 0.8302, 0.6016], ["Ta", 0.8168, 0.2176, 0.7604], ["O", 0.5487, 0.6722, 0.7898], ["O", 0.3063, 0.4789, 0.9149], ["O", 0.013, 0.0168, 0.9656], ["O", 0.3892, 0.4584, 0.7445], ["Ta", 0.2048, 0.5233, 0.9385], ["Ta", 0.4995, 0.8149, 0.6284], ["O", 0.8127, 0.6515, 0.9651], ["O", 0.5435, 0.4134, 0.6666], ["O", 0.0043, 0.4903, 0.9654], ["O", 0.0508, 0.6556, 0.8172], ["O", 0.9389, 0.5151, 0.7134], ["O", 0.8204, 0.1804, 0.6026], ["O", 0.4704, 0.0558, 0.85], ["O", 0.1852, 0.3286, 0.6019], ["O", 0.1861, 0.304, 0.8107], ["O", 0.6695, 0.1871, 0.6798], ["Ca", 0.3864, 0.9864, 0.7338], ["O", 0.3298, 0.6537, 0.9666], ["Ta", 0.8401, 0.353, 0.9412], ["Ta", 0.6855, 0.1905, 0.631], ["Ta", 0.9907, 0.0113, 0.6413], ["O", 0.4178, 0.2312, 0.7998], ["O", 0.4915, 0.1673, 0.6441], ["O", 0.379, 0.1311, 0.7024], ["O", 0.8645, 0.6749, 0.6023], ["Ca", 0.5171, 0.8595, 0.7768], ["Ca", 0.6508, 0.3793, 0.806], ["O", 0.6634, 0.32, 0.6019], ["O", 0.5028, 0.6953, 0.6545], ["O", 0.1709, 0.3561, 0.9651]]}, "structure_after_r2scan": {"lattice_angstrom": [[9.228, 5.328, 0.0], [-9.228, 5.328, 0.0], [0.0, 0.0, 48.301]], "sites_fractional": [["Si", 0.0003, 0.4971, 0.5675], ["Si", 0.1674, 0.8333, 0.5657], ["Si", 0.9971, 0.9979, 0.5673], ["Si", 0.1698, 0.331, 0.5687], ["Si", 0.3333, 0.6654, 0.5673], ["Si", 0.3332, 0.1626, 0.5662], ["Si", 0.5004, 0.498, 0.5684], ["Si", 0.6627, 0.8291, 0.5675], ["Si", 0.4978, 0.9972, 0.5655], ["Si", 0.6647, 0.3295, 0.5669], ["Si", 0.8344, 0.6641, 0.5691], ["Si", 0.8318, 0.1656, 0.5668], ["C", 0.1664, 0.6654, 0.5544], ["C", 0.3333, 0.9981, 0.5531], ["C", 0.1657, 0.1633, 0.5548], ["C", 0.3337, 0.4987, 0.555], ["C", 0.4991, 0.8317, 0.5539], ["C", 0.4989, 0.3312, 0.5544], ["C", 0.6678, 0.6652, 0.5553], ["C", 0.8306, 0.9976, 0.5551], ["C", 0.6654, 0.1639, 0.5537], ["C", 0.8325, 0.4975, 0.555], ["C", 0.999, 0.8321, 0.5549], ["C", 0.0014, 0.3304, 0.555], ["Si", 0.1666, 0.6662, 0.5152], ["Si", 0.3333, 0.9997, 0.5145], ["Si", 0.1663, 0.1662, 0.5154], ["Si", 0.3333, 0.4997, 0.5157], ["Si", 0.4998, 0.8328, 0.5149], ["Si", 0.4999, 0.3333, 0.5153], ["Si", 0.6669, 0.6662, 0.5158], ["Si", 0.8327, 0.9994, 0.5154], ["Si", 0.6665, 0.1662, 0.5149], ["Si", 0.8329, 0.4997, 0.5156], ["Si", 0.9993, 0.8329, 0.5154], ["Si", 0.0005, 0.3328, 0.5156], ["C", 0.1667, 0.5, 0.5023], ["C", 0.3333, 0.8333, 0.5023], ["C", 0.1667, 1.0, 0.5023], ["C", 0.3333, 0.3333, 0.5023], ["C", 0.5, 0.6667, 0.5023], ["C", 0.5, 0.1667, 0.5023], ["C", 0.6667, 0.5, 0.5023], ["C", 0.8333, 0.8333, 0.5023], ["C", 0.6667, 1.0, 0.5023], ["C", 0.8333, 0.3333, 0.5023], ["C", 0.0, 0.6667, 0.5023], ["C", 0.0, 0.1667, 0.5023], ["Si", 0.1667, 0.5, 0.4631], ["Si", 0.3333, 0.8333, 0.4631], ["Si", 0.1667, 1.0, 0.4631], ["Si", 0.3333, 0.3333, 0.4631], ["Si", 0.5, 0.6667, 0.4631], ["Si", 0.5, 0.1667, 0.4631], ["Si", 0.6667, 0.5, 0.4631], ["Si", 0.8333, 0.8333, 0.4631], ["Si", 0.6667, 1.0, 0.4631], ["Si", 0.8333, 0.3333, 0.4631], ["Si", 0.0, 0.6667, 0.4631], ["Si", 0.0, 0.1667, 0.4631], ["C", 0.1667, 0.6667, 0.45], ["C", 0.3333, 0.0, 0.45], ["C", 0.1667, 0.1667, 0.45], ["C", 0.3333, 0.5, 0.45], ["C", 0.5, 0.8333, 0.45], ["C", 0.5, 0.3333, 0.45], ["C", 0.6667, 0.6667, 0.45], ["C", 0.8333, 0.0, 0.45], ["C", 0.6667, 0.1667, 0.45], ["C", 0.8333, 0.5, 0.45], ["C", 0.0, 0.8333, 0.45], ["C", 0.0, 0.3333, 0.45], ["Si", 0.1667, 0.6667, 0.411], ["Si", 0.3333, 0.0, 0.411], ["Si", 0.1667, 0.1667, 0.411], ["Si", 0.3333, 0.5, 0.411], ["Si", 0.5, 0.8333, 0.411], ["Si", 0.5, 0.3333, 0.411], ["Si", 0.6667, 0.6667, 0.411], ["Si", 0.8333, 0.0, 0.411], ["Si", 0.6667, 0.1667, 0.411], ["Si", 0.8333, 0.5, 0.411], ["Si", 0.0, 0.8333, 0.411], ["Si", 0.0, 0.3333, 0.411], ["C", 1.0, 0.5, 0.3981], ["C", 0.1667, 0.8333, 0.3981], ["C", 0.0, 0.0, 0.3981], ["C", 0.1667, 0.3333, 0.3981], ["C", 0.3333, 0.6667, 0.3981], ["C", 0.3333, 0.1667, 0.3981], ["C", 0.5, 0.5, 0.3981], ["C", 0.6667, 0.8333, 0.3981], ["C", 0.5, 1.0, 0.3981], ["C", 0.6667, 0.3333, 0.3981], ["C", 0.8333, 0.6667, 0.3981], ["C", 0.8333, 0.1667, 0.3981], ["Si", 1.0, 0.5, 0.3588], ["Si", 0.1667, 0.8333, 0.3588], ["Si", 0.0, 0.0, 0.3588], ["Si", 0.1667, 0.3333, 0.3588], ["Si", 0.3333, 0.6667, 0.3588], ["Si", 0.3333, 0.1667, 0.3588], ["Si", 0.5, 0.5, 0.3588], ["Si", 0.6667, 0.8333, 0.3588], ["Si", 0.5, 1.0, 0.3588], ["Si", 0.6667, 0.3333, 0.3588], ["Si", 0.8333, 0.6667, 0.3588], ["Si", 0.8333, 0.1667, 0.3588], ["C", 0.1667, 0.6667, 0.3458], ["C", 0.3333, 0.0, 0.3458], ["C", 0.1667, 0.1667, 0.3458], ["C", 0.3333, 0.5, 0.3458], ["C", 0.5, 0.8333, 0.3458], ["C", 0.5, 0.3333, 0.3458], ["C", 0.6667, 0.6667, 0.3458], ["C", 0.8333, 0.0, 0.3458], ["C", 0.6667, 0.1667, 0.3458], ["C", 0.8333, 0.5, 0.3458], ["C", 0.0, 0.8333, 0.3458], ["C", 0.0, 0.3333, 0.3458], ["H", 0.1667, 0.6667, 0.3236], ["H", 0.3333, 0.0, 0.3236], ["H", 0.1667, 0.1667, 0.3236], ["H", 0.3333, 0.5, 0.3236], ["H", 0.5, 0.8333, 0.3236], ["H", 0.5, 0.3333, 0.3236], ["H", 0.6667, 0.6667, 0.3236], ["H", 0.8333, 0.0, 0.3236], ["H", 0.6667, 0.1667, 0.3236], ["H", 0.8333, 0.5, 0.3236], ["H", 0.0, 0.8333, 0.3236], ["H", 0.0, 0.3333, 0.3236], ["Si", 0.0014, 0.5016, 0.001], ["Si", 0.1621, 0.8323, 0.0013], ["Si", 0.003, 0.0072, 0.9984], ["Si", 0.1681, 0.3407, 0.9987], ["Si", 0.3375, 0.6684, 0.0018], ["Si", 0.3334, 0.1598, 0.9988], ["Si", 0.4995, 0.4989, 0.0007], ["Si", 0.6702, 0.836, 0.9984], ["Si", 0.4916, 0.9944, 0.0011], ["Si", 0.6656, 0.3325, 0.0008], ["Si", 0.8283, 0.6639, 0.9995], ["Si", 0.8305, 0.1687, 0.0001], ["C", 0.1671, 0.6666, 0.0133], ["C", 0.3292, 0.9969, 0.0144], ["C", 0.1706, 0.1721, 0.0115], ["C", 0.3342, 0.5003, 0.0135], ["C", 0.5033, 0.8344, 0.0132], ["C", 0.4987, 0.3305, 0.0126], ["C", 0.6652, 0.6672, 0.0129], ["C", 0.8348, 0.0038, 0.0123], ["C", 0.6621, 0.1644, 0.0128], ["C", 0.8336, 0.5, 0.0129], ["C", 0.9951, 0.8338, 0.0123], ["C", 0.9992, 0.334, 0.0128], ["Si", 0.1666, 0.6665, 0.0523], ["Si", 0.3325, 0.9997, 0.0526], ["Si", 0.1676, 0.1679, 0.0512], ["Si", 0.3334, 0.4995, 0.0522], ["Si", 0.5011, 0.8335, 0.0521], ["Si", 0.4994, 0.3322, 0.0519], ["Si", 0.6665, 0.6673, 0.0518], ["Si", 0.8336, 0.0006, 0.0515], ["Si", 0.6656, 0.166, 0.0521], ["Si", 0.8335, 0.5002, 0.0521], ["Si", 0.9985, 0.8336, 0.0516], ["Si", 0.0, 0.333, 0.052], ["C", 0.1667, 0.5, 0.065], ["C", 0.3333, 0.8333, 0.065], ["C", 0.1667, 1.0, 0.065], ["C", 0.3333, 0.3333, 0.065], ["C", 0.5, 0.6667, 0.065], ["C", 0.5, 0.1667, 0.065], ["C", 0.6667, 0.5, 0.065], ["C", 0.8333, 0.8333, 0.065], ["C", 0.6667, 1.0, 0.065], ["C", 0.8333, 0.3333, 0.065], ["C", 0.0, 0.6667, 0.065], ["C", 0.0, 0.1667, 0.065], ["Si", 0.1667, 0.5, 0.1043], ["Si", 0.3333, 0.8333, 0.1043], ["Si", 0.1667, 1.0, 0.1043], ["Si", 0.3333, 0.3333, 0.1043], ["Si", 0.5, 0.6667, 0.1043], ["Si", 0.5, 0.1667, 0.1043], ["Si", 0.6667, 0.5, 0.1043], ["Si", 0.8333, 0.8333, 0.1043], ["Si", 0.6667, 1.0, 0.1043], ["Si", 0.8333, 0.3333, 0.1043], ["Si", 0.0, 0.6667, 0.1043], ["Si", 0.0, 0.1667, 0.1043], ["C", 0.1667, 0.6667, 0.1173], ["C", 0.3333, 0.0, 0.1173], ["C", 0.1667, 0.1667, 0.1173], ["C", 0.3333, 0.5, 0.1173], ["C", 0.5, 0.8333, 0.1173], ["C", 0.5, 0.3333, 0.1173], ["C", 0.6667, 0.6667, 0.1173], ["C", 0.8333, 0.0, 0.1173], ["C", 0.6667, 0.1667, 0.1173], ["C", 0.8333, 0.5, 0.1173], ["C", 0.0, 0.8333, 0.1173], ["C", 0.0, 0.3333, 0.1173], ["Si", 0.1667, 0.6667, 0.1564], ["Si", 0.3333, 0.0, 0.1564], ["Si", 0.1667, 0.1667, 0.1564], ["Si", 0.3333, 0.5, 0.1564], ["Si", 0.5, 0.8333, 0.1564], ["Si", 0.5, 0.3333, 0.1564], ["Si", 0.6667, 0.6667, 0.1564], ["Si", 0.8333, 0.0, 0.1564], ["Si", 0.6667, 0.1667, 0.1564], ["Si", 0.8333, 0.5, 0.1564], ["Si", 0.0, 0.8333, 0.1564], ["Si", 0.0, 0.3333, 0.1564], ["C", 1.0, 0.5, 0.1693], ["C", 0.1667, 0.8333, 0.1693], ["C", 0.0, 0.0, 0.1693], ["C", 0.1667, 0.3333, 0.1693], ["C", 0.3333, 0.6667, 0.1693], ["C", 0.3333, 0.1667, 0.1693], ["C", 0.5, 0.5, 0.1693], ["C", 0.6667, 0.8333, 0.1693], ["C", 0.5, 1.0, 0.1693], ["C", 0.6667, 0.3333, 0.1693], ["C", 0.8333, 0.6667, 0.1693], ["C", 0.8333, 0.1667, 0.1693], ["Si", 1.0, 0.5, 0.2085], ["Si", 0.1667, 0.8333, 0.2085], ["Si", 0.0, 0.0, 0.2085], ["Si", 0.1667, 0.3333, 0.2085], ["Si", 0.3333, 0.6667, 0.2085], ["Si", 0.3333, 0.1667, 0.2085], ["Si", 0.5, 0.5, 0.2085], ["Si", 0.6667, 0.8333, 0.2085], ["Si", 0.5, 1.0, 0.2085], ["Si", 0.6667, 0.3333, 0.2085], ["Si", 0.8333, 0.6667, 0.2085], ["Si", 0.8333, 0.1667, 0.2085], ["C", 0.1667, 0.6667, 0.2216], ["C", 0.3333, 0.0, 0.2216], ["C", 0.1667, 0.1667, 0.2216], ["C", 0.3333, 0.5, 0.2216], ["C", 0.5, 0.8333, 0.2216], ["C", 0.5, 0.3333, 0.2216], ["C", 0.6667, 0.6667, 0.2216], ["C", 0.8333, 0.0, 0.2216], ["C", 0.6667, 0.1667, 0.2216], ["C", 0.8333, 0.5, 0.2216], ["C", 0.0, 0.8333, 0.2216], ["C", 0.0, 0.3333, 0.2216], ["H", 0.1667, 0.6667, 0.2437], ["H", 0.3333, 0.0, 0.2437], ["H", 0.1667, 0.1667, 0.2437], ["H", 0.3333, 0.5, 0.2437], ["H", 0.5, 0.8333, 0.2437], ["H", 0.5, 0.3333, 0.2437], ["H", 0.6667, 0.6667, 0.2437], ["H", 0.8333, 0.0, 0.2437], ["H", 0.6667, 0.1667, 0.2437], ["H", 0.8333, 0.5, 0.2437], ["H", 0.0, 0.8333, 0.2437], ["H", 0.0, 0.3333, 0.2437], ["O", 0.4083, 0.3243, 0.8559], ["O", 0.8103, 0.4005, 0.7628], ["O", 0.0267, 0.1503, 0.9008], ["O", 0.4894, 0.9956, 0.6006], ["Ta", 0.6334, 0.4939, 0.9386], ["O", 0.4828, 0.3555, 0.9164], ["Ca", 0.4771, 0.5248, 0.8855], ["Ta", 0.769, 0.5201, 0.734], ["O", 0.3472, 0.6802, 0.6012], ["O", 0.9919, 0.1527, 0.6566], ["O", 0.601, 0.3583, 0.72], ["Ca", 0.0328, 0.3548, 0.6297], ["O", 0.831, 0.8353, 0.6565], ["O", 0.9834, 0.9967, 0.6019], ["O", 0.2328, 0.7347, 0.9258], ["Ta", 0.0605, 0.609, 0.695], ["Ca", 0.1719, 0.3338, 0.7625], ["O", 0.163, 0.0418, 0.8316], ["O", 0.7774, 0.2054, 0.9132], ["Ta", 0.6645, 0.1084, 0.8381], ["O", 0.9452, 0.243, 0.7331], ["Ca", 0.8717, 0.2507, 0.6893], ["O", 0.1515, 0.5308, 0.7706], ["O", 0.2138, 0.0121, 0.9163], ["O", 0.7712, 0.2846, 0.8191], ["O", 0.975, 0.6775, 0.739], ["Ca", 0.2038, 0.2037, 0.9386], ["O", 0.6712, 0.6498, 0.9164], ["O", 0.0915, 0.4932, 0.6706], ["O", 0.9445, 0.2242, 0.7898], ["Ca", 0.9914, 0.8048, 0.8282], ["O", 0.504, 0.4894, 0.9669], ["O", 0.6398, 0.9924, 0.6435], ["O", 0.6855, 0.8477, 0.9649], ["Ta", 0.5272, 0.242, 0.6871], ["O", 0.3366, 0.8407, 0.6438], ["O", 0.7321, 0.6211, 0.8269], ["O", 0.8082, 0.3103, 0.649], ["O", 0.1696, 0.0093, 0.6463], ["Ca", 0.6685, 0.6055, 0.634], ["O", 0.009, 0.4983, 0.6008], ["O", 0.68, 0.3437, 0.9659], ["O", 0.4641, 0.0112, 0.9154], ["O", 0.7875, 0.4657, 0.921], ["O", 0.5535, 0.7873, 0.733], ["Ca", 0.634, 0.9883, 0.9382], ["Ca", 0.0331, 0.4481, 0.815], ["O", 0.7958, 0.1115, 0.8641], ["Ca", 0.6581, 0.7945, 0.6901], ["O", 0.299, 0.8621, 0.7658], ["Ca", 0.3548, 0.3233, 0.6299], ["Ta", 0.3029, 0.9395, 0.9395], ["O", 0.0233, 0.4175, 0.9176], ["O", 0.645, 0.0746, 0.7566], ["O", 0.1805, 0.8486, 0.6001], ["Ta", 0.5612, 0.6295, 0.7498], ["Ta", 0.1276, 0.6884, 0.7632], ["O", 0.0257, 0.7224, 0.6723], ["Ca", 0.9992, 0.1386, 0.8314], ["Ca", 0.0241, 0.6635, 0.6281], ["O", 0.8538, 0.9055, 0.827], ["Ta", 0.3181, 0.991, 0.6268], ["O", 0.6997, 0.6477, 0.7185], ["Ca", 0.4203, 0.1569, 0.8894], ["Ca", 0.87, 0.8389, 0.9396], ["O", 0.5037, 0.4918, 0.6018], ["Ta", 0.6633, 0.7513, 0.8242], ["Ta", 0.9516, 0.2593, 0.8901], ["O", 0.6844, 0.5548, 0.7663], ["O", 0.0409, 0.3529, 0.8565], ["O", 0.3339, 0.1346, 0.9653], ["O", 0.2185, 0.7099, 0.7195], ["O", 0.4692, 0.9774, 0.9675], ["O", 0.6207, 0.9434, 0.8172], ["O", 0.3341, 0.1452, 0.6004], ["O", 0.5496, 0.706, 0.8541], ["O", 0.1571, 0.8315, 0.968], ["Ta", 0.3213, 0.2267, 0.8236], ["O", 0.8187, 0.1876, 0.9659], ["O", 0.6433, 0.8222, 0.6017], ["Ta", 0.8262, 0.2306, 0.7619], ["O", 0.5611, 0.6974, 0.7876], ["O", 0.3107, 0.5143, 0.9145], ["O", 0.0121, 0.023, 0.965], ["O", 0.3892, 0.4731, 0.744], ["Ta", 0.2118, 0.5571, 0.9393], ["Ta", 0.4947, 0.8075, 0.6277], ["O", 0.8082, 0.6459, 0.9656], ["O", 0.5341, 0.3924, 0.6631], ["O", 0.0042, 0.4975, 0.9658], ["O", 0.0422, 0.6704, 0.7987], ["O", 0.8732, 0.4565, 0.7068], ["O", 0.82, 0.1693, 0.6013], ["O", 0.5036, 0.1021, 0.8511], ["O", 0.1794, 0.3241, 0.6023], ["O", 0.2177, 0.3091, 0.8082], ["O", 0.6249, 0.1375, 0.6947], ["Ca", 0.4205, 0.9525, 0.7214], ["O", 0.3414, 0.663, 0.9681], ["Ta", 0.8418, 0.3535, 0.9421], ["Ta", 0.6763, 0.1757, 0.6259], ["Ta", 0.9835, 0.9938, 0.6405], ["O", 0.4538, 0.2425, 0.7979], ["O", 0.4897, 0.1418, 0.6451], ["O", 0.3532, 0.1053, 0.6996], ["O", 0.8461, 0.6666, 0.6029], ["Ca", 0.5034, 0.8719, 0.7783], ["Ca", 0.677, 0.4189, 0.8028], ["O", 0.658, 0.3079, 0.6007], ["O", 0.5117, 0.6894, 0.6532], ["O", 0.1725, 0.3684, 0.9648]]}, "definitions": "The barrier for holes is the channel's valence edge less the insulator's, and that for electrons is the insulator's conduction edge less the channel's. By our own rule, the glass's valence edge passes over one filled level for every 20 anions, which in oxides usually puts it 0.2 to 0.7 eV under the highest, and with nitrogen can put it further. Its conduction edge passes over up to as many empty levels that are spread over fewer than ten atoms.", "run_times": ["r²SCAN and HSE06 on the channel's crystal (8 atoms): 8 s on 16 vCPUs (Intel Xeon).", "melt, quench and vibrations of the glass with PET-MAD, 6 runs (99 atoms): 1,443 to 1,589 s each on 4 vCPUs (AMD EPYC).", "r²SCAN relaxation of the glass in the DFT code, 6 runs (99 atoms): 167 to 569 s each on 16 vCPUs (AMD EPYC, Intel Xeon).", "levels of the glass in the DFT code, once with HSE06 and twice with dielectric-dependent PBE0, 6 runs (99 atoms): 236 to 443 s each on 16 vCPUs (AMD EPYC, Intel Xeon).", "melt and quench of the insulator on the channel with PET-MAD, 10 runs (279 atoms): 1,014 to 1,461 s each on 16 vCPUs (AMD EPYC).", "r²SCAN relaxation of the stack in the DFT code, 10 runs (375 atoms): 269 to 430 s each on 16 vCPUs (AMD EPYC, Intel Xeon)."]}